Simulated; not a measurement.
{"formula": "Na2MgSi", "space_group": "P6_3/mmc", "property": "refractive index and optical absorption", "method": {"name": "r²SCAN by independent particles, moved to HSE06's gap, without excitons, local fields, phonons or spin–orbit coupling", "program": "dft", "known_error": "In our tests on 54 crystals with direct gaps over 1.2 eV, it missed the refractive index measured below the gap by 3% on average, while Abbe numbers were about a quarter too high, and absorption near the edge was often only half the measured."}, "caution": "The crystal's structure or ground state is in some doubt; see the notes after the results.", "values": {"refractive_index_at_long_wavelengths": 3.75, "electronic_permittivity": 14.0, "refractive_index_at_589_nm": 3.92, "refractive_index_at_589_nm_by_polarisation": {"across c": 4.03, "along c": 3.74}, "birefringence_at_long_wavelengths": 0.518, "birefringence_at_589_nm": 0.291, "abbe_number": null, "onset_of_direct_absorption_at_1_per_μm_eV": 0.74, "onset_above_band_gap_eV": 0.36, "onset_of_direct_absorption_at_10_per_μm_eV": 1.47, "direct_absorption_at_589_nm_per_μm": 45, "efficiency_of_an_ideal_solar_cell_0.5_μm_thick_by_direct_absorption_percent": 7.4}, "structure": {"cell": {"a": 4.749, "c": 9.634}, "sites": [["Na", "4f", "1/3", "2/3", 0.5791], ["Mg", "2b", 0, 0, 0.25], ["Si", "2c", "1/3", "2/3", 0.25]], "relaxed_in": "r²SCAN", "starting_structure": "a calculated one from the Alexandria database"}, "ground_state": {"method": "r²SCAN", "program": "dft", "energy_above_hull_meV_per_atom": 5, "magnetic_order": "none"}, "notes_on_the_results": {"notes": ["Every transition is moved up by 0.04 eV, which makes the least direct gap 0.56 eV, as in HSE06. The band gap in HSE06 is 0.38 eV, and without phonons nothing is absorbed between the two.", "The transition across r²SCAN's least direct gap, at Γ, is allowed: its Kane energy 2|p|²/m is 4.24 eV, as a mean over polarisations (6.4 across c and 0.00 along c). That is summed over the 4 transitions within about 0.03 eV of the lowest.", "Some polarisation reaches 1 per μm at 0.64 eV, and at 1.32 eV all of them do, a spread of 0.67 eV. By axis, it is first reached at 0.64 eV across c and 1.32 eV along c.", "Up to 8 eV, the mean ε₂, smoothed by 0.1 eV, has peaks of 18 at 2.4 eV and 16 at 3.4 eV.", "Light of 589 nm lies above the direct gap, so the index there is the real part of a complex one, which we haven't tested and which can change fast with the wavelength. The mean index doesn't rise from 656 nm to 486, where it is 3.95 and 3.33, so it has no Abbe number.", "Sunlight (AM1.5G) offers 67.1 mA/cm² above the band gap of 0.38 eV, of which a film 500 nm thick on a mirror, with no reflection at its front, absorbs 57.5 by direct transitions. With only the radiative loss of a perfect absorber with that gap, a film's efficiency would be 7.4%.", "The onsets share the error of HSE06's gap. In our tests on 27 semiconductors to which it gave under 1 eV, HSE06 missed the measured gap by 0.2 eV on average.", "The remaining notes are on the crystal's structure and ground state.", "Learned potentials relaxed some other structures of this formula and put them higher, and DFT didn't calculate them, so one may still be lower.", "In r²SCAN, a gap as narrow as this crystal's is often half the real one, or less."]}, "run_times": {"this_property": ["HSE06 single point with band energies, 2 runs (8 atoms, 108 k-points): 24 s (bands at 3 k-points) and 28 s (bands at 4 k-points) on 16 vCPUs (Intel Xeon).", "r²SCAN single point with independent-particle optics (8 atoms, 256 k-points, 68 bands, k·p interpolation between the k-points): 29 s on 4 vCPUs (AMD EPYC).", "r²SCAN single point with independent-particle optics (8 atoms, 256 k-points, 1 k-point for the optics, 13 empty bands): 6 s on 4 vCPUs (AMD EPYC).", "Together these used 16 vCPU-minutes."]}}